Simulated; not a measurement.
{"formula": "Re2P", "space_group": "Pnma", "property": "Bader charges", "method": {"name": "r²SCAN, with Bader's analysis of the density", "program": "our DFT code", "known_error": "In our tests on over 100 crystals, our DFT code's and VASP's mean charges of an element differed by 0.01 e in the median, and by about 0.3 e at most, in perchlorates, where our DFT code's match a calculation with all the electrons."}, "notes": ["A Bader charge is not an oxidation state: in a salt it's usually smaller, and in an alloy it also counts how the atoms share the space.", "Our own script averages the atoms' charges, and gives any maximum of the density on a bond between two like atoms of a non-metal or metalloid to those atoms.", "Electrons between the atoms, as in an electride, count as an atom's unless the density has a maximum there.", "The values leave out spin–orbit coupling."], "structure": {"cell": {"a": 5.528, "b": 2.946, "c": 10.054}, "sites": [["Re", "4c", 0.1465, 0.25, 0.2131], ["Re", "4c", 0.1749, 0.25, 0.9354], ["P", "4c", 0.0987, 0.25, 0.602]], "relaxed_in": "r²SCAN", "starting_structure": "a measured one from the Crystallography Open Database"}, "values": {"mean_charges_e": {"Re": 0.2, "P": -0.39}, "mean_basin_volumes_Å3": {"Re": 14.4, "P": 12.2}}, "ground_state": {"method": "r²SCAN", "program": "our DFT code", "energy_above_hull_meV_per_atom": 0, "magnetic_order": "none"}, "run_times": {"this_property": ["Our DFT code, r²SCAN single point with Bader charges (12 atoms, 546 k-points): 51 s on 4 vCPUs (AMD EPYC)."]}}